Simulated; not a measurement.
{"formula": "La2NiAu3Ge4", "space_group": "P-4m2", "property": "plasma frequency and Fermi velocity", "method": {"name": "r²SCAN", "program": "The DFT code and BoltzTraP2 26.3.1", "known_error": "In our tests on 28 metals, its plasma frequencies missed the measured ones by 13% in the median and were mostly too high, most of all in the magnets Fe and FeSn, at 1.7 and 2.6 times the measured."}, "notes": ["BoltzTraP2 interpolated the bands from 4356 irreducible k-points. The sums over the Fermi surface are at 300 K, without spin–orbit coupling. The plasma frequency is Drude's, unscreened. All electrons are taken to have one mean free path λ, which isn't calculated. Correlations that make electrons heavier are left out."], "structure": {"cell": {"a": 4.38, "c": 10.525}, "sites": [["La", "2g", 0, 0.5, 0.2385], ["Ni", "1a", 0, 0, 0], ["Au", "1b", 0.5, 0.5, 0], ["Au", "2g", 0, 0.5, 0.6375], ["Ge", "1c", 0.5, 0.5, 0.5], ["Ge", "1d", 0, 0, 0.5], ["Ge", "2g", 0, 0.5, 0.8789]], "relaxed_in": "r²SCAN", "starting_structure": "a calculated one from the Alexandria database"}, "values": {"plasma_frequency_eV": 4.19, "rms_fermi_velocity_1e5_m_per_s": 5.51, "resistivity_times_mean_free_path_1e-16_ohm_m2": 16.4, "lowest_plasma_frequency_eV": 3.42, "highest_plasma_frequency_eV": 4.53, "resistivity_times_mean_free_path_along_best_axis_1e-16_ohm_m2": 13.9, "resistivity_times_mean_free_path_along_worst_axis_1e-16_ohm_m2": 25.2}, "ground_state": {"method": "r²SCAN", "program": "dft", "energy_above_hull_meV_per_atom": 63, "magnetic_order": "none"}, "notes_on_the_results": {"notes": ["The plasma frequency is 4.53 eV in the ab plane and 3.42 along c, with a root mean square of 4.19. On their own k-mesh, these sums have 0.45 states per eV and atom at the Fermi level.", "The resistivity times λ is 13.9 × 10⁻¹⁶ Ω m² in the ab plane and 25.2 along c, with a harmonic mean of 16.4."]}, "run_times": {"this_property": ["r²SCAN single point with band energies (10 atoms, 256 k-points, bands at 50 k-points): 27 s on 4 vCPUs (AMD EPYC).", "r²SCAN single point with band energies, 12 runs (10 atoms, 256 k-points): from 14 s (bands at 115 k-points) to 99 s (bands at 1,650 k-points) on 16 vCPUs (AMD EPYC), summing to 9.3 min.", "BoltzTraP2, band interpolation and Boltzmann transport, 5 runs (10 atoms, 5 bands): from 3 s (50 irreducible k-points) to 23 s (1,650 irreducible k-points) on 4 vCPUs (AMD EPYC), summing to 42 s.", "BoltzTraP2, band interpolation and Boltzmann transport (10 atoms, 5 bands, 4,356 irreducible k-points): 1.8 min on 32 vCPUs (Intel Xeon).", "Together these used 3.5 vCPU-hours."]}}